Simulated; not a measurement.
{"formula": "Pr2AlGe6", "space_group": "C2/m", "property": "surface energy and work function", "of": {"face": "(1 1 0)", "terminations": ["2 Ge, with 2 Ge at 0.11 Å beneath it as cut", "Ge, with Pr at 0.17 Å beneath it as cut"]}, "method": {"name": "r²SCAN on a slab", "program": "our DFT code", "known_error": "In our r²SCAN tests, work functions were 0.2 eV too low on average and up to 0.7 (37 faces of 16 crystals), and five elements' mean surface energies within 21% of measurement; compounds' are untested."}, "notes": ["The surface stress is rough: in our test on one face of a metal, it went from 0.8 to 1.9 N/m with the mesh and the thickness.", "The cut breaks 15.5 Pr–Ge (3.15 to 3.40 Å), 4.6 Ge–Ge (2.55 to 2.59 Å), 3.1 Al–Ge (2.58 to 2.67 Å) and 3.1 Pr–Al (3.40 Å) bonds per nm², for the two new faces together.", "The slab's two sides differ, so its energy and stress are their means, and any pair of numbers is in the order of the terminations.", "The slab is bare and stoichiometric. A learned potential (PET-OMat) chose its cut and starting positions, from which r²SCAN relaxed it, with its middle held. A reconstruction may have been missed, and no other thickness was tried.", "The remaining notes are on the crystal's structure and ground state.", "Pr is calculated as trivalent, with its 4f electrons held in the core, so their moment and levels are left out. Its PAW file is pslibrary's, regenerated with an added f projector that was set by agreement with VASP."], "structure": {"cell": {"a": 8.359, "b": 8.772, "c": 10.779, "beta": 101.61}, "sites": [["Pr", "8j", 0.0867, 0.2475, 0.3361], ["Al", "4i", 0.1994, 0, 0.8054], ["Ge", "4i", 0.0705, 0, 0.1128], ["Ge", "4i", 0.1456, 0, 0.5637], ["Ge", "4i", 0.3624, 0, 0.4195], ["Ge", "4i", 0.489, 0, 0.1134], ["Ge", "8j", 0.2195, 0.2882, 0.8868]], "relaxed_in": "r²SCAN", "starting_structure": "a calculated one from the Materials Project", "slab": {"atoms": 36, "thickness_A": 12.0, "surface_cell": {"a": 6.06, "b": 10.78, "gamma": 98.0}}}, "values": {"mean_surface_energy_J_per_m2": 0.92, "work_function_eV": [4.43, 3.69], "mean_tensile_surface_stress_averaged_over_directions_N_per_m": 1.2, "outer_atoms_move_out_from_slab_middle_A": [{"Ge": {"least": -0.45, "greatest": 0.07}}, {"Ge": -0.17}]}, "ground_state": {"method": "r²SCAN", "program": "our DFT code", "energy_above_hull_meV_per_atom": 19, "magnetic_order_without_4f_moments": "none"}, "notes_on_the_results": {"notes": ["Another cut of this face gives 0.86 J/m², as the mean of its two sides.", "Another cut of this face gives 0.94 J/m²."]}, "run_times": {"this_property": ["The learned potential PET-OMat, first guess at the structure, which DFT may not use (18 atoms): 10 s on 4 vCPUs (AMD EPYC).", "The learned potential PET-OMat, screening and relaxations of candidate slabs, 3 runs (at most 112 atoms): from 2.5 min (1 face) to 6.4 min (14 faces) on 16 vCPUs (Intel Xeon), summing to 11 min.", "Our DFT code, r²SCAN relaxation in a fixed cell, 6 runs (cell with vacuum): from 50 s (36 atoms, 24 k-points, 6 steps) to 6.3 min (72 atoms, 12 k-points, 8 steps) on 16 vCPUs, summing to 18 min.", "Our DFT code, r²SCAN single point, 10 runs: from 33 s (18 atoms, 81 k-points, cell with vacuum) to 2.8 min (36 atoms, 54 k-points, cell with vacuum) on 16 vCPUs, summing to 16 min.", "Together these used 12 vCPU-hours.", "These runs were for 6 cuts of its faces together."]}}